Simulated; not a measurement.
{"formula": "LiMnIn4S8", "space_group": "Cm", "property": "band gap", "method": {"name": "HSE06, without phonons or spin–orbit coupling", "program": "dft", "known_error": "In our tests on 44 magnetic insulators of 3d metals, HSE06 missed the measured gap, mostly an edge of absorption, by 0.7 eV on average, and was usually too wide."}, "notes": ["The least direct gap is taken within one spin.", "HSE06's band edges were sought on its k-mesh, at points where the ground state's bands lie at or near their edges, and where its own levels pointed to a narrower gap. So a place that symmetry doesn't fix is usually taken from those bands, and is only rough.", "HSE06 can hold up moments and open a false gap in a compound that is really a metal, as many with one d electron or a mixed valence are.", "HSE06 with spin–orbit coupling isn't set up here for magnets.", "Spin–orbit coupling, which is left out, may change this gap.", "Coordinates of k are in the reciprocal axes of the conventional cell.", "The remaining notes are on the crystal's structure and ground state.", "r²SCAN can give a metal moments that are too large, or that the real one lacks, and can choose the wrong order."], "caution": "The crystal's structure or ground state is in some doubt; see the notes after the results.", "values": {"band_gap_eV": 0.67, "gap_type": "indirect", "valence_top_at": "Γ", "conduction_bottom_at": "near k = (1, 0.47, −0.5)", "least_direct_gap_eV": 0.97, "least_direct_gap_at": "near k = (0, 0.48, 0.5)", "band_gap_with_spin_orbit_eV": null}, "structure": {"cell": {"a": 13.217, "b": 7.499, "c": 7.417, "beta": 123.55}, "sites": [["Li", "2a", 0, 0, 0], ["Mn", "2a", 0.3642, 0, 0.6231], ["In", "2a", 0.3728, 0, 0.1137], ["In", "2a", 0.7573, 0, 0.2619], ["In", "4b", 0.1363, 0.2384, 0.6399], ["S", "2a", 0.1302, 0, 0.39], ["S", "2a", 0.1394, 0, 0.8895], ["S", "2a", 0.6152, 0, 0.3833], ["S", "2a", 0.6236, 0, 0.8625], ["S", "4b", 0.3728, 0.2285, 0.8536], ["S", "4b", 0.3881, 0.2246, 0.4079]], "relaxed_in": "r²SCAN", "starting_structure": "a calculated one from the Alexandria database"}, "ground_state": {"method": "r²SCAN", "program": "dft", "energy_above_hull_meV_per_atom": 31, "band_gap_eV": 0.0, "magnetic_order": "ferromagnetic"}, "notes_on_the_results": {"notes": ["Both edges belong to the majority spin.", "The structure was relaxed as a metal's, since r²SCAN leaves it no gap.", "The remaining notes are on the crystal's structure and ground state.", "The crystal's relaxation began in space group R3m with 14 atoms in the primitive cell, and didn't keep that symmetry.", "The gap depends on the magnetic order: on the k-points of the final runs in r²SCAN, an order with opposed spins at +7.8 meV per Mn has a gap of about 0.4 eV, where the given order has none.", "The ground state's bands, in r²SCAN, touch or overlap only slightly, and that functional can close a real gap."]}, "run_times": {"this_property": ["HSE06 single point with band energies, 4 runs (14 atoms, 48 k-points, spin-polarised): from 47 s to 97 s (both of those: bands at 4 k-points) on 16 vCPUs, summing to 4.7 min.", "PBEsol+U single point, 2 runs (14 atoms, 2×2×2 k-mesh, spin-polarised): 6 to 7 s each on 4 vCPUs (Intel Xeon).", "PBEsol+U search for the lowest filling of the orbitals (14 atoms, 2×2×2 k-mesh, spin-polarised, light settings): 7 s on 4 vCPUs (Intel Xeon).", "Together these used 77 vCPU-minutes."]}}